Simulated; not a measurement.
{"formula": "C15H14N2O5W", "space_group": "P2_1", "property": "orbital make-up of the electronic states", "method": {"name": "r²SCAN+rVV10, with Löwdin's projections of the states", "program": "our DFT code", "known_error": "In our tests on 61 crystals, our DFT code and VASP agreed within 0.05 eV on a centre and 1 point on a share nine times in ten, but another choice of orbitals often changes a share by 10 to 60% of itself, and typically moves a centre by 0.1 eV, or by 0.3 for an early metal's d and 0.7 for a metal's p."}, "notes": ["Our DFT code projects the states on free atoms' orbitals, made orthogonal by Löwdin's method, and our own script averages over energy, so counts and shares are approximate.", "A shell's centre is the mean energy of the middle 80% of its filled states, over all its element's atoms, and its marks are the means around their 10% and 90% points. Its count includes its share of the bonds, so a formally empty shell has one too.", "What a shell has below the lowest energy that is counted, as in the 2s bands of N, O and F, is left out, so its count can be short.", "Energies are from the valence-band top, and states are counted down to −12 eV. A shell may have gaps between its marks, so its centre is a mean and needn't be a level. Weight in a distant band can pull a mark far out, and the centre too.", "The shares of the highest filled and the lowest empty state are means over any states that are degenerate with them. Those within 0.3 eV can differ, since a flatter band nearby can outweigh that state.", "The rest of the states lies in shells that aren't named, such as most elements' outer s, or in no orbital, as between the atoms. Most metals' empty p shells aren't projected on, so their neighbours' counts and shares take in part of that weight.", "These states are calculated without spin–orbit coupling, which would split W 5d.", "The remaining notes are on the crystal's structure and ground state.", "In a crystal of molecules, the gap in r²SCAN+rVV10 was typically 35 to 45% narrower than by G₀W₀ in our tests."], "values": {"filled_shells": {"N 2p": {"electrons_per_atom": 3.4, "centre_eV": -4.42, "lower_mark_eV": -9.2, "upper_mark_eV": -0.1}, "H 1s": {"electrons_per_atom": 0.7, "centre_eV": -5.42, "lower_mark_eV": -9.7, "upper_mark_eV": -2.2}, "W 5d": {"electrons_per_atom": 5.1, "centre_eV": -2.22, "lower_mark_eV": -7.5, "upper_mark_eV": -0.1}, "C 2p": {"electrons_per_atom": 2.6, "centre_eV": -5.31, "lower_mark_eV": -9.0, "upper_mark_eV": -2.2}, "O 2p": {"electrons_per_atom": 4.4, "centre_eV": -6.37, "lower_mark_eV": -9.0, "upper_mark_eV": -3.4}}, "shares_within_0.3_eV_of_the_valence_band_top_percent": {"W 5d": 36, "N 2p": 21, "O 2p": 16, "C 2p": 16, "H 1s": 7, "the rest": 3}, "shares_within_0.3_eV_of_the_conduction_band_bottom_percent": {"C 2p": 64, "O 2p": 22, "N 2p": 6, "W 5d": 1, "H 1s": 1, "the rest": 7}, "shares_of_the_highest_filled_state_percent": {"N 2p": 43, "W 5d": 16, "H 1s": 14, "C 2p": 13, "O 2p": 8, "the rest": 6}, "shares_of_the_lowest_empty_state_percent": {"C 2p": 63, "O 2p": 26, "N 2p": 2, "W 5d": 2, "H 1s": 1, "the rest": 7}}, "structure": {"cell": {"a": 6.516, "b": 10.519, "c": 11.489, "beta": 95.27}, "sites": [["N", "2a", 0.2021, -0.0035, 0.3004], ["N", "2a", 0.2964, 0.8386, 0.6887], ["H", "2a", 0.0234, 0.077, 0.4811], ["H", "2a", -0.0026, 0.7454, 0.2365], ["H", "2a", 0.0156, 0.8074, 0.0966], ["H", "2a", 0.0518, 0.098, 0.1576], ["H", "2a", 0.1563, 0.7476, 0.4132], ["H", "2a", 0.2011, 0.4164, 0.7075], ["H", "2a", 0.2081, 0.7539, 0.8387], ["H", "2a", 0.2403, 0.4571, 0.8572], ["H", "2a", 0.3174, 0.9186, 0.1494], ["H", "2a", 0.3471, 0.8209, 0.2747], ["H", "2a", 0.3386, 0.1653, 0.3667], ["H", "2a", 0.3599, 0.9097, 0.5275], ["H", "2a", 0.4254, 0.1147, 0.2313], ["H", "2a", 0.5075, 0.0339, 0.3629], ["W", "2a", 0.475, 0.9892, 0.797], ["C", "2a", 0.0172, 0.0544, 0.2411], ["C", "2a", 0.028, 0.8321, 0.1887], ["C", "2a", 0.0652, 0.6509, 0.5659], ["C", "2a", 0.0787, 0.6535, 0.6874], ["C", "2a", 0.123, 0.4386, 0.7851], ["C", "2a", 0.166, 0.7442, 0.5076], ["C", "2a", 0.1944, 0.7493, 0.7442], ["C", "2a", 0.2217, 0.0027, 0.8898], ["C", "2a", 0.2419, 0.8874, 0.2268], ["C", "2a", 0.2803, 0.8358, 0.5712], ["C", "2a", 0.2732, 0.479, 0.2939], ["C", "2a", 0.3706, 0.128, 0.6837], ["C", "2a", 0.3765, 0.0822, 0.3158], ["C", "2a", 0.3844, 0.6141, 0.0952], ["C", "2a", 0.3855, 0.3504, 0.0996], ["O", "2a", 0.0798, 0.0101, 0.9415], ["O", "2a", 0.1254, 0.4776, 0.3418], ["O", "2a", 0.304, 0.684, 0.0276], ["O", "2a", 0.2916, 0.276, 0.0443], ["O", "2a", 0.3251, 0.2077, 0.6175]], "relaxed_in": "r²SCAN+rVV10", "starting_structure": "a measured one from the Crystallography Open Database"}, "ground_state": {"method": "r²SCAN+rVV10", "program": "our DFT code", "energy_above_hull_meV_per_atom": 296, "magnetic_order": "none"}, "run_times": {"this_property": ["Our DFT code, r²SCAN+rVV10 single point with density of states (74 atoms, 36 k-points, 270-point k-mesh for the density of states): 5.4 min on 16 vCPUs (Intel Xeon)."]}}